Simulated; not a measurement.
{"formula": "CaBO2(OH)", "space_group": "P2_1/c", "property": "spin–orbit splittings at the band edges", "method": {"name": "r²SCAN with spin–orbit coupling", "program": "dft", "known_error": "In our tests on 11 semiconductors with no atom heavier than tellurium, r²SCAN's split-off energies were typically 5% under the measured ones (in Carrier and Wei, arXiv:cond-mat/0403409), while its gaps are usually too narrow, and its spin splittings have had only one test against measurement (Sakano et al., arXiv:1205.3005)."}, "notes": ["The bands, and so the gap, were made self-consistent with spin–orbit coupling, with no atom moved.", "The crystal has an inversion, which with time reversal keeps every level twofold, so no band's spins are split.", "Coordinates of k are in the reciprocal axes of the conventional cell.", "The remaining notes are on the crystal's structure and ground state.", "The gap in r²SCAN is typically 20 to 30% too narrow, by our tests."], "caution": "The crystal's structure or ground state is in some doubt; see the notes after the results.", "structure": {"cell": {"a": 3.549, "b": 9.538, "c": 8.035, "beta": 110.96}, "sites": [["Ca", "4e", 0.0787, 0.0073, 0.2881], ["H", "4e", 0.2032, 0.7379, 0.6481], ["B", "4e", 0.2886, 0.2369, 0.0748], ["O", "4e", -0.0085, 0.1679, 0.9318], ["O", "4e", 0.3104, 0.1204, 0.5738], ["O", "4e", 0.4793, 0.6534, 0.2903]], "relaxed_in": "r²SCAN", "starting_structure": "a calculated one from the Materials Project"}, "values": {"r²SCAN_gap_without_the_coupling_eV": 5.69, "r²SCAN_gap_with_the_coupling_eV": 5.69, "valence_top_at": "near k = (0.11, 0, −0.19)", "conduction_bottom_at": "Γ", "valence_spin_splitting_meV": 0, "valence_spin_splitting_coefficient_α_eV_Å": 0, "conduction_spin_splitting_meV": 0, "conduction_spin_splitting_coefficient_α_eV_Å": 0}, "ground_state": {"method": "r²SCAN", "program": "dft", "energy_above_hull_meV_per_atom": 0, "magnetic_order": "none"}, "notes_on_the_results": {"notes": ["Without the coupling, neither edge is a threefold level that lies clear of the other bands, so no split-off energy is given.", "The remaining notes are on the crystal's structure and ground state.", "Learned potentials relaxed some other structures of this formula and put them higher, and DFT didn't calculate them, so one may still be lower."]}, "run_times": {"this_property": ["r²SCAN+SOC single point with band energies (24 atoms, 40 k-points, with a search for the band edges over many further k-points): 17 s on 16 vCPUs (AMD EPYC)."]}}